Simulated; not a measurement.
{"formula": "Pd2IrTe6", "space_group": "C2/m", "property": "plasma frequency and Fermi velocity", "method": {"name": "r²SCAN+rVV10", "program": "The DFT code and BoltzTraP2 26.3.1", "known_error": "In our tests on 28 metals, its plasma frequencies missed the measured ones by 13% in the median and were mostly too high, most of all in the magnets Fe and FeSn, at 1.7 and 2.6 times the measured."}, "notes": ["BoltzTraP2 interpolated the bands from 1887 irreducible k-points. The sums over the Fermi surface are at 300 K, without spin–orbit coupling. The plasma frequency is Drude's, unscreened. All electrons are taken to have one mean free path λ, which isn't calculated. Correlations that make electrons heavier are left out."], "structure": {"cell": {"a": 17.446, "b": 4.036, "c": 6.92, "beta": 98.64}, "sites": [["Pd", "4i", 0.333, 0, 0.6702], ["Ir", "2a", 0, 0, 0], ["Te", "4i", 0.1528, 0, 0.0668], ["Te", "4i", 0.1775, 0, 0.5926], ["Te", "4i", 0.4876, 0, 0.7469]], "relaxed_in": "r²SCAN+rVV10", "starting_structure": "a calculated one from the Alexandria database"}, "values": {"plasma_frequency_eV": 3.07, "rms_fermi_velocity_1e5_m_per_s": 4.95, "resistivity_times_mean_free_path_1e-16_ohm_m2": 28.7, "lowest_plasma_frequency_eV": 1.74, "highest_plasma_frequency_eV": 3.56, "resistivity_times_mean_free_path_along_best_axis_1e-16_ohm_m2": 21.5, "resistivity_times_mean_free_path_along_worst_axis_1e-16_ohm_m2": 69.9}, "ground_state": {"method": "r²SCAN+rVV10", "program": "dft", "energy_above_hull_meV_per_atom": 72, "magnetic_order": "none"}, "notes_on_the_results": {"notes": ["The plasma frequency is 3.56 eV along b, 3.53 normal to the ab plane and 1.74 along a, with a root mean square of 3.07. On their own k-mesh, these sums have 0.39 states per eV and atom at the Fermi level.", "The resistivity times λ is 21.5 × 10⁻¹⁶ Ω m² normal to the ab plane, 22.9 along b and 69.9 along a, with a harmonic mean of 28.7.", "The remaining notes are on the crystal's structure and ground state.", "The crystal lies 72 meV per atom above another structure of this formula, one built by analogy with a form of Pd₂AuTe₆, in space group P-31m."]}, "run_times": {"this_property": ["r²SCAN+rVV10 single point with band energies, 8 runs (9 atoms, 200 k-points): from 8 s (bands at 104 k-points) to 46 s (bands at 944 k-points) on 16 vCPUs, summing to 3.3 min.", "BoltzTraP2, band interpolation and Boltzmann transport, 4 runs (9 atoms, 7 bands): from 4 s (104 irreducible k-points) to 16 s (1,887 irreducible k-points) on 4 vCPUs (Intel Xeon), summing to 30 s.", "Together these used 55 vCPU-minutes."]}}